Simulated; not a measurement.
{"formula": "V2WCr", "space_group": "P4/mmm", "property": "electric field gradients and quadrupole couplings", "method": {"name": "r²SCAN", "program": "dft", "known_error": "In our tests on 74 crystals, none a known magnet or with a U, 83 quadrupole couplings lay typically 10% from the measured ones, but small ones can be far off, and in four salts with nearly degenerate d orbitals Fe's Mössbauer splittings were mostly 1.6 to 3 times too large."}, "notes": ["The gradients are for atoms at rest. Vzz is the tensor's principal value of largest size. A coupling is the size of eQVzz/h, for the isotope's tabulated quadrupole moment Q (Stone, IAEA, INDC(NDS)-0833, 2021).", "Spin–orbit coupling is left out, which can move the gradients at and beside W. In our tests it moved some heavy elements' by next to nothing, and Bi's in Bi₂Se₃ by over half.", "We haven't compared a gradient at W with measurement, so the known error doesn't cover it.", "The gradients are those of the magnetic state, whose order, uneven filling of the orbitals or slight distortion can give a site a gradient or an asymmetry that the structure's symmetry forbids. Where it makes a site's atoms differ, the largest is given. An NQR line leaves out the hyperfine field of that order, which would split it.", "The remaining notes are on the crystal's structure and ground state.", "r²SCAN puts the magnetic metals Cr, Fe and Co too low in energy beside many of their compounds, so one that has been made can seem unstable, most of all where that element is among its competing phases.", "r²SCAN can give a metal moments that are too large, or that the real one lacks, and can choose the wrong order."], "caution": "Some of these results are doubtful; see the notes after them.", "structure": {"cell": {"a": 3.006, "c": 6.038}, "sites": [["V", "2g", 0, 0, 0.2584], ["W", "1c", 0.5, 0.5, 0], ["Cr", "1d", 0.5, 0.5, 0.5]], "relaxed_in": "r²SCAN", "starting_structure": "a calculated one from the Alexandria database"}, "values": {"sites": {"V": {"Vzz_1e21_V_per_m2": -0.04, "asymmetry": 0.0, "Vzz_axis": "along c", "isotope": "51V", "quadrupole_coupling_size_MHz": 0.052, "highest_NQR_line_MHz": 0.011}, "W": {"Vzz_1e21_V_per_m2": 2.35, "asymmetry": 0.0}, "Cr": {"Vzz_1e21_V_per_m2": -0.84, "asymmetry": 0.0, "isotope": "53Cr", "quadrupole_coupling_size_MHz": 3.05, "highest_NQR_line_MHz": 1.53}}}, "ground_state": {"method": "r²SCAN", "program": "dft", "energy_above_hull_meV_per_atom": 43, "magnetic_order": "antiferromagnetic"}, "notes_on_the_results": {"notes": ["At V, a coarser mesh of k-points changes the gradient by 33%.", "By Löwdin's projections, V's d orbitals hold 3.95 electrons, and dxy + dx²−y² − (dxz + dyz)/2 − dz² is 0.00, with z along the axis of Vzz. These counts move charge from anions to cations, so they compare only between sites with like neighbours, and to about 0.03 electron. A positive imbalance makes Vzz more positive, but uneven p orbitals, which aren't counted, often outweigh it.", "At W and Cr, a coarser mesh of k-points may change the gradient by up to a quarter, or by 0.04 × 10²¹ V/m² where it is small."]}, "run_times": {"this_property": ["r²SCAN single point with electric field gradients, 2 runs (8 atoms, spin-polarised): 36 s (1,734 k-points) and 79 s (3,610 k-points) on 16 vCPUs (Intel Xeon).", "r²SCAN single point (8 atoms, 1,936 k-points, spin-polarised): 17 s on 16 vCPUs (AMD EPYC).", "Together these used 35 vCPU-minutes."]}}